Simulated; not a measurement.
{"formula": "Ba2CaNi3F12", "space_group": "R-3m", "property": "effective masses", "method": {"name": "r²SCAN+U without spin–orbit coupling or phonons, as the bare bands' conductivity masses, averaged over each edge's carriers at 300 K", "program": "The DFT code and BoltzTraP2 26.3.1"}, "notes": ["A carrier's mass is the harmonic mean over directions.", "The distance to the next band is the least at one k-point, among the states within 0.1 eV of the edge.", "The masses are averaged over magnetic domains.", "A density-of-states mass is that of one band with both spins which would hold as many carriers.", "The moments are held in their order, which a real crystal may have lost at 300 K. Another order, even of nearly the same energy, can halve or double a heavy mass.", "Values are capped at 50 mₑ. A heavier mass is only rough, and the interpolation's noise can make it far too light.", "These masses can depend strongly on the U, and with the same U two codes differed by a quarter in one of our tests. Real carriers in such a crystal may hop as small polarons, which are left out.", "The remaining notes are on the crystal's structure and ground state.", "In our tests on five chlorides and bromides, the gap in r²SCAN with a U was up to 1.5 eV too narrow. We have tested no fluoride, whose gap may be several eV too narrow.", "r²SCAN+U can choose the wrong magnetic order, or give one to a crystal that really has none."], "caution": "Some of these results are doubtful; see the notes after them.", "values": {"electron_mass_mₑ": 6.2, "electron_masses_by_direction_mₑ": {"in the ab plane": 4.2, "along c": "over 50"}, "electron_density_of_states_mass_mₑ": 7.9, "effective_density_of_conduction_states_at_300_K_per_cm3": 5.6e+20, "conduction_bottom_at": "Γ", "distance_to_the_next_conduction_band_of_its_spin_eV": 0.08, "distance_to_the_conduction_bottom_of_the_other_spin_eV": 0.19, "hole_mass_mₑ": 3.1, "hole_masses_by_direction_mₑ": {"in the ab plane": 2.2, "along c": 23}, "hole_density_of_states_mass_mₑ": 2.9, "effective_density_of_valence_states_at_300_K_per_cm3": 1.2e+20, "valence_top_at": "Γ", "distance_to_the_next_valence_band_of_its_spin_eV": 0.14, "distance_to_the_valence_top_of_the_other_spin_eV": 0.17}, "structure": {"cell": {"a": 7.212, "c": 16.777}, "sites": [["Ba", "6c", 0, 0, 0.3883], ["Ca", "3a", 0, 0, 0], ["Ni", "9d", 0.5, 0, 0.5], ["F", "18h", 0.1375, 0.8625, 0.1411], ["F", "18h", 0.1486, 0.8514, 0.7141]], "relaxed_in": "r²SCAN+U (U = 2.4 eV on Ni)", "starting_structure": "a calculated one from the Alexandria database"}, "ground_state": {"method": "r²SCAN+U", "program": "dft", "energy_above_hull_meV_per_atom": 92, "magnetic_order": "ferrimagnetic", "kind_of_order_is_decided_in_this_method": false}, "notes_on_the_results": {"notes": ["Electrons, whose edge lies at Γ: 4.20 mₑ in the ab plane and 99 along c, with a harmonic mean of 6.17. Their density-of-states mass, that of one band with both spins which would hold as many carriers as all their valleys do, is 7.91 mₑ. At the edge's own wavevector, the next band of its spin lies 0.24 eV higher. Among the states within 0.1 eV of the edge, that vertical distance falls to about 0.08 eV. The other spin's edge lies about 0.19 eV higher.", "The remaining notes are on the crystal's structure and ground state.", "The magnetic order is undecided, since the lowest states are too close to rank with confidence."], "on_the_method": {"known_error": "We have no test on magnets or on bands as narrow as its electrons' and holes', whose masses depend strongly on the functional and the U, and whose real carriers often hop as small polarons."}}, "run_times": {"this_property": ["r²SCAN+U single point with band energies, 5 runs (18 atoms, 196 k-points, spin-polarised): from 30 s (bands at 68 k-points) to 72 s (bands at 320 k-points) on 16 vCPUs (AMD EPYC), summing to 4.5 min.", "BoltzTraP2, band interpolation and Boltzmann transport (18 atoms, 15 bands, 387 irreducible k-points): 10 s on 4 vCPUs (AMD EPYC).", "Together these used 73 vCPU-minutes."]}}